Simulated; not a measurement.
{"material": "amorphous Sc₀.₆Nd₀.₄O₁.₅ on 4H-SiC", "family": "amorphous insulators on GaN and silicon carbide", "design": {"channel": "4H-SiC", "host": "Sc", "guest": "Nd", "share": 0.4, "nitrogen": 0}, "what": "one periodic stack of amorphous Sc₀.₆Nd₀.₄O₁.₅ and 4H-SiC(0001), with two interfaces", "formula": "Nd15Sc23C120H24O69Si120", "method": "Quenched from the melt with the learned potential PET-MAD, and partly relaxed in r²SCAN (our DFT code) with the channel's inner planes held. The barriers use this stack's line-up, HSE06 edges for the channel, and dielectric-dependent PBE0 edges for the vibrating glass. The channel is two mirrored halves, whose backs are capped with hydrogen and face each other across a gap.", "check_against_measurements": {"summary": "Barriers for holes were compared with 18 photoemission values from three groups, mostly of simple oxides on GaN. A change of insulator within one group's values was 0.63 eV off, against 1.03 eV for predicting no change, but among the metal oxides alone it was hardly better than predicting no change. Barriers for electrons failed the same check (1.6 eV off, no better than no change), and oxynitrides, the interface's own dipole and the other properties are unchecked.", "properties": {"barrier for holes": {"bar": "missed, with an error in a change of 0.63 eV, where 0.5 was allowed and predicting no change gives 1.03", "least_change_taken_as_resolved": "0.65 eV"}}, "failed": {"barrier for electrons": "an error in a change of 1.63 eV, against a bar of 0.50 and 1.60 for predicting no change"}}, "known_limit": "Against 12 measured cases on GaN and SiC, ten of this method's conduction edges were within about 0.8 eV, as often high as low. MgO's was about 3 eV too low, and that of an oxide of Al and Ti 1.5 eV too high. So a change in the barrier for electrons between insulators was no better than predicting none. Where our DFT code holds a lanthanide's 4f shell in the core, it uses pslibrary's PAW files with an added f projector. That projector was set by agreement with VASP, so a repeat in VASP isn't wholly independent.", "caveats": ["The learned potential treated Nd as La. DFT has Nd with its 4f shell in the core, so the edges leave out any 4f levels.", "By our own rule, a cell is partly crystallised if its cations' strongest Bragg peak is over half a perfect crystal's. Glassy ones have 0.15 to 0.4 of it, and some lie between.", "The hybrid's gaps of these glasses can miss those of real films by about 2 eV either way. Silica's is 9.9 eV against a measured 8.9 (Afanas'ev and Stesmans, 2000), and MgO's barriers on GaN are 2.3 eV for holes and 0.1 for electrons, against a measured 1.2 and 2.8 (Supardan and colleagues, 2019)."], "quench_ps": 13.8, "partly_crystallised": false, "strongest_bragg_peak_of_the_cations": 0.248, "barriers_ev": {"electrons": 0.04, "holes": 2.359}, "r2scan_gap_at_one_k_point_ev": 2.35, "largest_force_left_ev_angstrom": 0.148, "structure_from_learned_potential": {"lattice_angstrom": [[9.228, 5.328, 0.0], [-9.228, 5.328, 0.0], [0.0, 0.0, 45.078]], "sites_fractional": [["Si", 0.0006, 0.5009, 0.6084], ["Si", 0.1664, 0.8314, 0.6082], ["Si", 0.0039, 0.9995, 0.6068], ["Si", 0.1668, 0.3324, 0.6081], ["Si", 0.3346, 0.6657, 0.6088], ["Si", 0.3354, 0.1682, 0.6078], ["Si", 0.5004, 0.5024, 0.6096], ["Si", 0.671, 0.8362, 0.6103], ["Si", 0.4987, 0.9969, 0.6079], ["Si", 0.6688, 0.3399, 0.607], ["Si", 0.8347, 0.667, 0.6096], ["Si", 0.8281, 0.1702, 0.6085], ["C", 0.1686, 0.6669, 0.5945], ["C", 0.3324, 0.9992, 0.5946], ["C", 0.1688, 0.1679, 0.5938], ["C", 0.3331, 0.4998, 0.5946], ["C", 0.5021, 0.8318, 0.5949], ["C", 0.4992, 0.336, 0.5941], ["C", 0.6681, 0.6681, 0.5956], ["C", 0.8355, 0.0033, 0.5952], ["C", 0.6626, 0.167, 0.5938], ["C", 0.8371, 0.5035, 0.5937], ["C", 0.0009, 0.8319, 0.594], ["C", 0.9998, 0.3336, 0.5948], ["Si", 0.1669, 0.6667, 0.5523], ["Si", 0.3331, 0.9999, 0.5522], ["Si", 0.1672, 0.1672, 0.5519], ["Si", 0.3334, 0.5001, 0.5524], ["Si", 0.5005, 0.8327, 0.5526], ["Si", 0.4996, 0.334, 0.5522], ["Si", 0.6668, 0.6669, 0.553], ["Si", 0.8332, 0.0003, 0.5527], ["Si", 0.6658, 0.1665, 0.5521], ["Si", 0.8343, 0.501, 0.5521], ["Si", 0.9999, 0.8325, 0.5521], ["Si", 0.9998, 0.3334, 0.5524], ["C", 0.1667, 0.5, 0.5382], ["C", 0.3333, 0.8333, 0.5382], ["C", 0.1667, 1.0, 0.5382], ["C", 0.3333, 0.3333, 0.5382], ["C", 0.5, 0.6667, 0.5382], ["C", 0.5, 0.1667, 0.5382], ["C", 0.6667, 0.5, 0.5382], ["C", 0.8333, 0.8333, 0.5382], ["C", 0.6667, 1.0, 0.5382], ["C", 0.8333, 0.3333, 0.5382], ["C", 0.0, 0.6667, 0.5382], ["C", 0.0, 0.1667, 0.5382], ["Si", 0.1667, 0.5, 0.4962], ["Si", 0.3333, 0.8333, 0.4962], ["Si", 0.1667, 1.0, 0.4962], ["Si", 0.3333, 0.3333, 0.4962], ["Si", 0.5, 0.6667, 0.4962], ["Si", 0.5, 0.1667, 0.4962], ["Si", 0.6667, 0.5, 0.4962], ["Si", 0.8333, 0.8333, 0.4962], ["Si", 0.6667, 1.0, 0.4962], ["Si", 0.8333, 0.3333, 0.4962], ["Si", 0.0, 0.6667, 0.4962], ["Si", 0.0, 0.1667, 0.4962], ["C", 0.1667, 0.6667, 0.4822], ["C", 0.3333, 0.0, 0.4822], ["C", 0.1667, 0.1667, 0.4822], ["C", 0.3333, 0.5, 0.4822], ["C", 0.5, 0.8333, 0.4822], ["C", 0.5, 0.3333, 0.4822], ["C", 0.6667, 0.6667, 0.4822], ["C", 0.8333, 0.0, 0.4822], ["C", 0.6667, 0.1667, 0.4822], ["C", 0.8333, 0.5, 0.4822], ["C", 0.0, 0.8333, 0.4822], ["C", 0.0, 0.3333, 0.4822], ["Si", 0.1667, 0.6667, 0.4403], ["Si", 0.3333, 0.0, 0.4403], ["Si", 0.1667, 0.1667, 0.4403], ["Si", 0.3333, 0.5, 0.4403], ["Si", 0.5, 0.8333, 0.4403], ["Si", 0.5, 0.3333, 0.4403], ["Si", 0.6667, 0.6667, 0.4403], ["Si", 0.8333, 0.0, 0.4403], ["Si", 0.6667, 0.1667, 0.4403], ["Si", 0.8333, 0.5, 0.4403], ["Si", 0.0, 0.8333, 0.4403], ["Si", 0.0, 0.3333, 0.4403], ["C", 1.0, 0.5, 0.4265], ["C", 0.1667, 0.8333, 0.4265], ["C", 0.0, 0.0, 0.4265], ["C", 0.1667, 0.3333, 0.4265], ["C", 0.3333, 0.6667, 0.4265], ["C", 0.3333, 0.1667, 0.4265], ["C", 0.5, 0.5, 0.4265], ["C", 0.6667, 0.8333, 0.4265], ["C", 0.5, 1.0, 0.4265], ["C", 0.6667, 0.3333, 0.4265], ["C", 0.8333, 0.6667, 0.4265], ["C", 0.8333, 0.1667, 0.4265], ["Si", 1.0, 0.5, 0.3845], ["Si", 0.1667, 0.8333, 0.3845], ["Si", 0.0, 0.0, 0.3845], ["Si", 0.1667, 0.3333, 0.3845], ["Si", 0.3333, 0.6667, 0.3845], ["Si", 0.3333, 0.1667, 0.3845], ["Si", 0.5, 0.5, 0.3845], ["Si", 0.6667, 0.8333, 0.3845], ["Si", 0.5, 1.0, 0.3845], ["Si", 0.6667, 0.3333, 0.3845], ["Si", 0.8333, 0.6667, 0.3845], ["Si", 0.8333, 0.1667, 0.3845], ["C", 0.1667, 0.6667, 0.3705], ["C", 0.3333, 0.0, 0.3705], ["C", 0.1667, 0.1667, 0.3705], ["C", 0.3333, 0.5, 0.3705], ["C", 0.5, 0.8333, 0.3705], ["C", 0.5, 0.3333, 0.3705], ["C", 0.6667, 0.6667, 0.3705], ["C", 0.8333, 0.0, 0.3705], ["C", 0.6667, 0.1667, 0.3705], ["C", 0.8333, 0.5, 0.3705], ["C", 0.0, 0.8333, 0.3705], ["C", 0.0, 0.3333, 0.3705], ["H", 0.1667, 0.6667, 0.3468], ["H", 0.3333, 0.0, 0.3468], ["H", 0.1667, 0.1667, 0.3468], ["H", 0.3333, 0.5, 0.3468], ["H", 0.5, 0.8333, 0.3468], ["H", 0.5, 0.3333, 0.3468], ["H", 0.6667, 0.6667, 0.3468], ["H", 0.8333, 0.0, 0.3468], ["H", 0.6667, 0.1667, 0.3468], ["H", 0.8333, 0.5, 0.3468], ["H", 0.0, 0.8333, 0.3468], ["H", 0.0, 0.3333, 0.3468], ["Si", 0.9998, 0.5018, 0.9995], ["Si", 0.1659, 0.8362, 0.9988], ["Si", 0.999, 0.0018, 0.9998], ["Si", 0.1672, 0.3364, 0.9997], ["Si", 0.3344, 0.6688, 0.9992], ["Si", 0.3267, 0.1632, 0.0006], ["Si", 0.5019, 0.5, 0.9986], ["Si", 0.668, 0.8336, 1.0], ["Si", 0.4993, 0.0051, 0.0002], ["Si", 0.6692, 0.3363, 0.0013], ["Si", 0.8364, 0.6691, 0.9996], ["Si", 0.8316, 0.1684, 0.0004], ["C", 0.1674, 0.669, 0.0127], ["C", 0.331, 0.9997, 0.0141], ["C", 0.1641, 0.1686, 0.0141], ["C", 0.3352, 0.5022, 0.0128], ["C", 0.5008, 0.8358, 0.0132], ["C", 0.4977, 0.3319, 0.0133], ["C", 0.6678, 0.6668, 0.0133], ["C", 0.8327, 0.0012, 0.0135], ["C", 0.6667, 0.1684, 0.0145], ["C", 0.8354, 0.5033, 0.0144], ["C", 0.0008, 0.8363, 0.0137], ["C", 0.0, 0.3354, 0.0137], ["Si", 0.1668, 0.6672, 0.0553], ["Si", 0.3327, 0.9996, 0.0559], ["Si", 0.1661, 0.167, 0.0559], ["Si", 0.3338, 0.5005, 0.0554], ["Si", 0.5, 0.8336, 0.0556], ["Si", 0.4994, 0.3332, 0.0556], ["Si", 0.6668, 0.6665, 0.0555], ["Si", 0.8332, 0.0001, 0.0558], ["Si", 0.6667, 0.1668, 0.0562], ["Si", 0.834, 0.5008, 0.056], ["Si", 0.0003, 0.8339, 0.0557], ["Si", 0.0, 0.3338, 0.0557], ["C", 0.1667, 0.5, 0.0697], ["C", 0.3333, 0.8333, 0.0697], ["C", 0.1667, 1.0, 0.0697], ["C", 0.3333, 0.3333, 0.0697], ["C", 0.5, 0.6667, 0.0697], ["C", 0.5, 0.1667, 0.0697], ["C", 0.6667, 0.5, 0.0697], ["C", 0.8333, 0.8333, 0.0697], ["C", 0.6667, 1.0, 0.0697], ["C", 0.8333, 0.3333, 0.0697], ["C", 0.0, 0.6667, 0.0697], ["C", 0.0, 0.1667, 0.0697], ["Si", 0.1667, 0.5, 0.1117], ["Si", 0.3333, 0.8333, 0.1117], ["Si", 0.1667, 1.0, 0.1117], ["Si", 0.3333, 0.3333, 0.1117], ["Si", 0.5, 0.6667, 0.1117], ["Si", 0.5, 0.1667, 0.1117], ["Si", 0.6667, 0.5, 0.1117], ["Si", 0.8333, 0.8333, 0.1117], ["Si", 0.6667, 1.0, 0.1117], ["Si", 0.8333, 0.3333, 0.1117], ["Si", 0.0, 0.6667, 0.1117], ["Si", 0.0, 0.1667, 0.1117], ["C", 0.1667, 0.6667, 0.1257], ["C", 0.3333, 0.0, 0.1257], ["C", 0.1667, 0.1667, 0.1257], ["C", 0.3333, 0.5, 0.1257], ["C", 0.5, 0.8333, 0.1257], ["C", 0.5, 0.3333, 0.1257], ["C", 0.6667, 0.6667, 0.1257], ["C", 0.8333, 0.0, 0.1257], ["C", 0.6667, 0.1667, 0.1257], ["C", 0.8333, 0.5, 0.1257], ["C", 0.0, 0.8333, 0.1257], ["C", 0.0, 0.3333, 0.1257], ["Si", 0.1667, 0.6667, 0.1676], ["Si", 0.3333, 0.0, 0.1676], ["Si", 0.1667, 0.1667, 0.1676], ["Si", 0.3333, 0.5, 0.1676], ["Si", 0.5, 0.8333, 0.1676], ["Si", 0.5, 0.3333, 0.1676], ["Si", 0.6667, 0.6667, 0.1676], ["Si", 0.8333, 0.0, 0.1676], ["Si", 0.6667, 0.1667, 0.1676], ["Si", 0.8333, 0.5, 0.1676], ["Si", 0.0, 0.8333, 0.1676], ["Si", 0.0, 0.3333, 0.1676], ["C", 1.0, 0.5, 0.1814], ["C", 0.1667, 0.8333, 0.1814], ["C", 0.0, 0.0, 0.1814], ["C", 0.1667, 0.3333, 0.1814], ["C", 0.3333, 0.6667, 0.1814], ["C", 0.3333, 0.1667, 0.1814], ["C", 0.5, 0.5, 0.1814], ["C", 0.6667, 0.8333, 0.1814], ["C", 0.5, 1.0, 0.1814], ["C", 0.6667, 0.3333, 0.1814], ["C", 0.8333, 0.6667, 0.1814], ["C", 0.8333, 0.1667, 0.1814], ["Si", 1.0, 0.5, 0.2234], ["Si", 0.1667, 0.8333, 0.2234], ["Si", 0.0, 0.0, 0.2234], ["Si", 0.1667, 0.3333, 0.2234], ["Si", 0.3333, 0.6667, 0.2234], ["Si", 0.3333, 0.1667, 0.2234], ["Si", 0.5, 0.5, 0.2234], ["Si", 0.6667, 0.8333, 0.2234], ["Si", 0.5, 1.0, 0.2234], ["Si", 0.6667, 0.3333, 0.2234], ["Si", 0.8333, 0.6667, 0.2234], ["Si", 0.8333, 0.1667, 0.2234], ["C", 0.1667, 0.6667, 0.2374], ["C", 0.3333, 0.0, 0.2374], ["C", 0.1667, 0.1667, 0.2374], ["C", 0.3333, 0.5, 0.2374], ["C", 0.5, 0.8333, 0.2374], ["C", 0.5, 0.3333, 0.2374], ["C", 0.6667, 0.6667, 0.2374], ["C", 0.8333, 0.0, 0.2374], ["C", 0.6667, 0.1667, 0.2374], ["C", 0.8333, 0.5, 0.2374], ["C", 0.0, 0.8333, 0.2374], ["C", 0.0, 0.3333, 0.2374], ["H", 0.1667, 0.6667, 0.2611], ["H", 0.3333, 0.0, 0.2611], ["H", 0.1667, 0.1667, 0.2611], ["H", 0.3333, 0.5, 0.2611], ["H", 0.5, 0.8333, 0.2611], ["H", 0.5, 0.3333, 0.2611], ["H", 0.6667, 0.6667, 0.2611], ["H", 0.8333, 0.0, 0.2611], ["H", 0.6667, 0.1667, 0.2611], ["H", 0.8333, 0.5, 0.2611], ["H", 0.0, 0.8333, 0.2611], ["H", 0.0, 0.3333, 0.2611], ["O", 0.834, 0.1743, 0.9638], ["Sc", 0.3494, 0.3354, 0.6726], ["O", 0.8471, 0.6739, 0.9632], ["O", 0.0508, 0.5253, 0.8159], ["O", 0.5201, 0.4501, 0.7946], ["O", 0.9753, 0.2095, 0.8135], ["O", 0.3439, 0.676, 0.9622], ["Sc", 0.9403, 0.6546, 0.8045], ["Nd", 0.565, 0.1419, 0.865], ["O", 0.6742, 0.3589, 0.6422], ["Sc", 0.2225, 0.8486, 0.8776], ["Sc", 0.6769, 0.0129, 0.7373], ["Sc", 0.9689, 0.1772, 0.8575], ["O", 0.0127, 0.8243, 0.7703], ["O", 0.6457, 0.1974, 0.9117], ["O", 0.7089, 0.6787, 0.8727], ["O", 0.8605, 0.5185, 0.7087], ["O", 0.1725, 0.2056, 0.7685], ["O", 0.4267, 0.164, 0.7616], ["O", 0.845, 0.6705, 0.6457], ["O", 0.7835, 0.4808, 0.8321], ["Nd", 0.2294, 0.978, 0.7395], ["O", 0.7849, 0.7193, 0.8103], ["Sc", 0.601, 0.7929, 0.8653], ["O", 0.3051, 0.1443, 0.9644], ["O", 0.1782, 0.3591, 0.8603], ["O", 0.396, 0.6314, 0.7719], ["Sc", 0.1478, 0.9993, 0.9327], ["Sc", 0.2947, 0.6611, 0.7358], ["O", 0.8207, 0.2517, 0.8538], ["Nd", 0.9118, 0.085, 0.6747], ["O", 0.0137, 0.8311, 0.905], ["Sc", 0.3471, 0.827, 0.674], ["O", 0.6649, 0.8292, 0.963], ["O", 0.5509, 0.1147, 0.8123], ["O", 0.5037, 0.344, 0.698], ["O", 0.4118, 0.8833, 0.8581], ["Nd", 0.4885, 0.2689, 0.9323], ["Sc", 0.976, 0.6464, 0.6734], ["Nd", 0.6002, 0.3811, 0.7429], ["Nd", 0.2616, 0.5037, 0.9189], ["O", 0.1659, 0.8264, 0.6457], ["O", 0.8111, 0.176, 0.6444], ["O", 0.8552, 0.5036, 0.7675], ["O", 0.7679, 0.9374, 0.7118], ["O", 0.1156, 0.1459, 0.9094], ["O", 0.516, 0.7435, 0.9073], ["O", 0.3368, 0.994, 0.6937], ["Sc", 0.9358, 0.8608, 0.8633], ["O", 0.4703, 0.8086, 0.7083], ["O", 0.4609, 0.3008, 0.8513], ["Nd", 0.9293, 0.0176, 0.7839], ["O", 0.679, 0.3402, 0.9654], ["O", 0.16, 0.6694, 0.9022], ["O", 0.1208, 0.4561, 0.7516], ["Sc", 0.5997, 0.6738, 0.7816], ["Sc", 0.0015, 0.1821, 0.9394], ["Nd", 0.8048, 0.2874, 0.8021], ["Sc", 0.5107, 0.8531, 0.9437], ["O", 0.6826, 0.845, 0.6468], ["O", 0.4971, 0.009, 0.964], ["O", 0.17, 0.3312, 0.6452], ["O", 0.3146, 0.0524, 0.8986], ["Sc", 0.2687, 0.2422, 0.8758], ["O", 0.1701, 0.1565, 0.6989], ["O", 0.4045, 0.4061, 0.9052], ["Sc", 0.8932, 0.6857, 0.7369], ["O", 0.011, 0.3169, 0.7003], ["O", 0.1545, 0.8388, 0.9621], ["O", 0.4878, 0.9823, 0.6442], ["O", 0.3289, 0.6609, 0.6459], ["O", 0.8372, 0.5095, 0.9123], ["Sc", 0.8208, 0.3289, 0.9351], ["O", 0.0103, 0.5083, 0.6452], ["O", 0.021, 0.9981, 0.6431], ["O", 0.9963, 0.5042, 0.9629], ["Nd", 0.5983, 0.6978, 0.6873], ["O", 0.3127, 0.4732, 0.7024], ["Sc", 0.1609, 0.3065, 0.7291], ["Nd", 0.9605, 0.4963, 0.8681], ["O", 0.9866, 0.3251, 0.9112], ["O", 0.2983, 0.8214, 0.7605], ["Nd", 0.4398, 0.8565, 0.8026], ["O", 0.0205, 0.8238, 0.7023], ["Nd", 0.2005, 0.4429, 0.8029], ["Sc", 0.6307, 0.5345, 0.8359], ["O", 0.515, 0.6852, 0.828], ["O", 0.659, 0.9004, 0.7769], ["Nd", 0.3606, 0.2037, 0.8049], ["O", 0.001, 0.0103, 0.9631], ["O", 0.1727, 0.6537, 0.6966], ["O", 0.8668, 0.174, 0.757], ["O", 0.6878, 0.6466, 0.7415], ["Nd", 0.6799, 0.6495, 0.9265], ["Sc", 0.0096, 0.6659, 0.9352], ["Sc", 0.1692, 0.9938, 0.671], ["O", 0.491, 0.5044, 0.6461], ["Nd", 0.5897, 0.1924, 0.6753], ["O", 0.1645, 0.3386, 0.963], ["Sc", 0.9118, 0.3749, 0.7312], ["Sc", 0.1575, 0.4852, 0.6716], ["O", 0.6912, 0.2118, 0.7243], ["O", 0.053, 0.7648, 0.8467], ["O", 0.0961, 0.0649, 0.8484], ["O", 0.3333, 0.1674, 0.645], ["O", 0.5098, 0.4965, 0.9624], ["O", 0.8053, 0.9627, 0.8638]]}, "structure_after_r2scan": {"lattice_angstrom": [[9.228, 5.328, 0.0], [-9.228, 5.328, 0.0], [0.0, 0.0, 45.078]], "sites_fractional": [["Si", 0.9993, 0.4988, 0.608], ["Si", 0.165, 0.8296, 0.6083], ["Si", 0.0023, 0.9977, 0.6072], ["Si", 0.1658, 0.3305, 0.6081], ["Si", 0.3331, 0.6638, 0.6087], ["Si", 0.3341, 0.1658, 0.6083], ["Si", 0.4992, 0.5003, 0.6099], ["Si", 0.6698, 0.8344, 0.6104], ["Si", 0.4981, 0.996, 0.6084], ["Si", 0.6676, 0.3372, 0.6077], ["Si", 0.8332, 0.6651, 0.6096], ["Si", 0.8273, 0.168, 0.6087], ["C", 0.1675, 0.6655, 0.5945], ["C", 0.3317, 0.9978, 0.5948], ["C", 0.1678, 0.1659, 0.5941], ["C", 0.3326, 0.4983, 0.5947], ["C", 0.5011, 0.8309, 0.5952], ["C", 0.4984, 0.3341, 0.5946], ["C", 0.6667, 0.6663, 0.5958], ["C", 0.8344, 0.0013, 0.5954], ["C", 0.6621, 0.1655, 0.5941], ["C", 0.8353, 0.5013, 0.594], ["C", 0.9997, 0.8305, 0.5942], ["C", 0.9989, 0.3319, 0.5948], ["Si", 0.1668, 0.6665, 0.5523], ["Si", 0.3329, 0.9996, 0.5524], ["Si", 0.1671, 0.1668, 0.5521], ["Si", 0.3334, 0.4998, 0.5525], ["Si", 0.5004, 0.8326, 0.5527], ["Si", 0.4994, 0.3336, 0.5525], ["Si", 0.6665, 0.6664, 0.5531], ["Si", 0.8332, 0.0, 0.5528], ["Si", 0.6656, 0.1662, 0.5523], ["Si", 0.8339, 0.5005, 0.5523], ["Si", 0.9998, 0.8323, 0.5523], ["Si", 0.9996, 0.333, 0.5525], ["C", 0.1667, 0.5, 0.5382], ["C", 0.3333, 0.8333, 0.5382], ["C", 0.1667, 1.0, 0.5382], ["C", 0.3333, 0.3333, 0.5382], ["C", 0.5, 0.6667, 0.5382], ["C", 0.5, 0.1667, 0.5382], ["C", 0.6667, 0.5, 0.5382], ["C", 0.8333, 0.8333, 0.5382], ["C", 0.6667, 1.0, 0.5382], ["C", 0.8333, 0.3333, 0.5382], ["C", 0.0, 0.6667, 0.5382], ["C", 0.0, 0.1667, 0.5382], ["Si", 0.1667, 0.5, 0.4962], ["Si", 0.3333, 0.8333, 0.4962], ["Si", 0.1667, 1.0, 0.4962], ["Si", 0.3333, 0.3333, 0.4962], ["Si", 0.5, 0.6667, 0.4962], ["Si", 0.5, 0.1667, 0.4962], ["Si", 0.6667, 0.5, 0.4962], ["Si", 0.8333, 0.8333, 0.4962], ["Si", 0.6667, 1.0, 0.4962], ["Si", 0.8333, 0.3333, 0.4962], ["Si", 0.0, 0.6667, 0.4962], ["Si", 0.0, 0.1667, 0.4962], ["C", 0.1667, 0.6667, 0.4822], ["C", 0.3333, 0.0, 0.4822], ["C", 0.1667, 0.1667, 0.4822], ["C", 0.3333, 0.5, 0.4822], ["C", 0.5, 0.8333, 0.4822], ["C", 0.5, 0.3333, 0.4822], ["C", 0.6667, 0.6667, 0.4822], ["C", 0.8333, 0.0, 0.4822], ["C", 0.6667, 0.1667, 0.4822], ["C", 0.8333, 0.5, 0.4822], ["C", 0.0, 0.8333, 0.4822], ["C", 0.0, 0.3333, 0.4822], ["Si", 0.1667, 0.6667, 0.4403], ["Si", 0.3333, 0.0, 0.4403], ["Si", 0.1667, 0.1667, 0.4403], ["Si", 0.3333, 0.5, 0.4403], ["Si", 0.5, 0.8333, 0.4403], ["Si", 0.5, 0.3333, 0.4403], ["Si", 0.6667, 0.6667, 0.4403], ["Si", 0.8333, 0.0, 0.4403], ["Si", 0.6667, 0.1667, 0.4403], ["Si", 0.8333, 0.5, 0.4403], ["Si", 0.0, 0.8333, 0.4403], ["Si", 0.0, 0.3333, 0.4403], ["C", 1.0, 0.5, 0.4265], ["C", 0.1667, 0.8333, 0.4265], ["C", 0.0, 0.0, 0.4265], ["C", 0.1667, 0.3333, 0.4265], ["C", 0.3333, 0.6667, 0.4265], ["C", 0.3333, 0.1667, 0.4265], ["C", 0.5, 0.5, 0.4265], ["C", 0.6667, 0.8333, 0.4265], ["C", 0.5, 1.0, 0.4265], ["C", 0.6667, 0.3333, 0.4265], ["C", 0.8333, 0.6667, 0.4265], ["C", 0.8333, 0.1667, 0.4265], ["Si", 1.0, 0.5, 0.3845], ["Si", 0.1667, 0.8333, 0.3845], ["Si", 0.0, 0.0, 0.3845], ["Si", 0.1667, 0.3333, 0.3845], ["Si", 0.3333, 0.6667, 0.3845], ["Si", 0.3333, 0.1667, 0.3845], ["Si", 0.5, 0.5, 0.3845], ["Si", 0.6667, 0.8333, 0.3845], ["Si", 0.5, 1.0, 0.3845], ["Si", 0.6667, 0.3333, 0.3845], ["Si", 0.8333, 0.6667, 0.3845], ["Si", 0.8333, 0.1667, 0.3845], ["C", 0.1667, 0.6667, 0.3705], ["C", 0.3333, 0.0, 0.3705], ["C", 0.1667, 0.1667, 0.3705], ["C", 0.3333, 0.5, 0.3705], ["C", 0.5, 0.8333, 0.3705], ["C", 0.5, 0.3333, 0.3705], ["C", 0.6667, 0.6667, 0.3705], ["C", 0.8333, 0.0, 0.3705], ["C", 0.6667, 0.1667, 0.3705], ["C", 0.8333, 0.5, 0.3705], ["C", 0.0, 0.8333, 0.3705], ["C", 0.0, 0.3333, 0.3705], ["H", 0.1667, 0.6667, 0.3468], ["H", 0.3333, 0.0, 0.3468], ["H", 0.1667, 0.1667, 0.3468], ["H", 0.3333, 0.5, 0.3468], ["H", 0.5, 0.8333, 0.3468], ["H", 0.5, 0.3333, 0.3468], ["H", 0.6667, 0.6667, 0.3468], ["H", 0.8333, 0.0, 0.3468], ["H", 0.6667, 0.1667, 0.3468], ["H", 0.8333, 0.5, 0.3468], ["H", 0.0, 0.8333, 0.3468], ["H", 0.0, 0.3333, 0.3468], ["Si", 0.9993, 0.5006, 0.9992], ["Si", 0.1653, 0.8352, 0.9985], ["Si", 0.9992, 0.0019, 0.9996], ["Si", 0.1673, 0.3354, 0.9995], ["Si", 0.3338, 0.6675, 0.9991], ["Si", 0.3269, 0.1624, 0.0001], ["Si", 0.5012, 0.4981, 0.9982], ["Si", 0.6681, 0.8319, 0.9995], ["Si", 0.4991, 0.0037, 0.9997], ["Si", 0.6684, 0.335, 0.0006], ["Si", 0.8361, 0.6684, 0.999], ["Si", 0.8314, 0.1675, 0.9998], ["C", 0.1671, 0.6681, 0.0124], ["C", 0.3313, 0.9989, 0.0137], ["C", 0.1647, 0.1682, 0.0139], ["C", 0.3351, 0.5013, 0.0126], ["C", 0.5009, 0.8346, 0.0128], ["C", 0.4977, 0.331, 0.013], ["C", 0.6673, 0.6655, 0.0129], ["C", 0.8321, 0.0002, 0.0131], ["C", 0.6665, 0.1675, 0.014], ["C", 0.8346, 0.5021, 0.0139], ["C", 0.0003, 0.8356, 0.0133], ["C", 0.9999, 0.3342, 0.0133], ["Si", 0.1667, 0.6671, 0.0552], ["Si", 0.3327, 0.9994, 0.0556], ["Si", 0.1661, 0.1669, 0.0558], ["Si", 0.3337, 0.5001, 0.0553], ["Si", 0.5001, 0.8335, 0.0554], ["Si", 0.4993, 0.3328, 0.0554], ["Si", 0.6668, 0.6662, 0.0553], ["Si", 0.833, 0.9999, 0.0555], ["Si", 0.6666, 0.1666, 0.0558], ["Si", 0.8337, 0.5006, 0.0557], ["Si", 0.0001, 0.8337, 0.0554], ["Si", 0.9999, 0.3335, 0.0555], ["C", 0.1667, 0.5, 0.0697], ["C", 0.3333, 0.8333, 0.0697], ["C", 0.1667, 1.0, 0.0697], ["C", 0.3333, 0.3333, 0.0697], ["C", 0.5, 0.6667, 0.0697], ["C", 0.5, 0.1667, 0.0697], ["C", 0.6667, 0.5, 0.0697], ["C", 0.8333, 0.8333, 0.0697], ["C", 0.6667, 1.0, 0.0697], ["C", 0.8333, 0.3333, 0.0697], ["C", 0.0, 0.6667, 0.0697], ["C", 0.0, 0.1667, 0.0697], ["Si", 0.1667, 0.5, 0.1117], ["Si", 0.3333, 0.8333, 0.1117], ["Si", 0.1667, 1.0, 0.1117], ["Si", 0.3333, 0.3333, 0.1117], ["Si", 0.5, 0.6667, 0.1117], ["Si", 0.5, 0.1667, 0.1117], ["Si", 0.6667, 0.5, 0.1117], ["Si", 0.8333, 0.8333, 0.1117], ["Si", 0.6667, 1.0, 0.1117], ["Si", 0.8333, 0.3333, 0.1117], ["Si", 0.0, 0.6667, 0.1117], ["Si", 0.0, 0.1667, 0.1117], ["C", 0.1667, 0.6667, 0.1257], ["C", 0.3333, 0.0, 0.1257], ["C", 0.1667, 0.1667, 0.1257], ["C", 0.3333, 0.5, 0.1257], ["C", 0.5, 0.8333, 0.1257], ["C", 0.5, 0.3333, 0.1257], ["C", 0.6667, 0.6667, 0.1257], ["C", 0.8333, 0.0, 0.1257], ["C", 0.6667, 0.1667, 0.1257], ["C", 0.8333, 0.5, 0.1257], ["C", 0.0, 0.8333, 0.1257], ["C", 0.0, 0.3333, 0.1257], ["Si", 0.1667, 0.6667, 0.1676], ["Si", 0.3333, 0.0, 0.1676], ["Si", 0.1667, 0.1667, 0.1676], ["Si", 0.3333, 0.5, 0.1676], ["Si", 0.5, 0.8333, 0.1676], ["Si", 0.5, 0.3333, 0.1676], ["Si", 0.6667, 0.6667, 0.1676], ["Si", 0.8333, 0.0, 0.1676], ["Si", 0.6667, 0.1667, 0.1676], ["Si", 0.8333, 0.5, 0.1676], ["Si", 0.0, 0.8333, 0.1676], ["Si", 0.0, 0.3333, 0.1676], ["C", 1.0, 0.5, 0.1814], ["C", 0.1667, 0.8333, 0.1814], ["C", 0.0, 0.0, 0.1814], ["C", 0.1667, 0.3333, 0.1814], ["C", 0.3333, 0.6667, 0.1814], ["C", 0.3333, 0.1667, 0.1814], ["C", 0.5, 0.5, 0.1814], ["C", 0.6667, 0.8333, 0.1814], ["C", 0.5, 1.0, 0.1814], ["C", 0.6667, 0.3333, 0.1814], ["C", 0.8333, 0.6667, 0.1814], ["C", 0.8333, 0.1667, 0.1814], ["Si", 1.0, 0.5, 0.2234], ["Si", 0.1667, 0.8333, 0.2234], ["Si", 0.0, 0.0, 0.2234], ["Si", 0.1667, 0.3333, 0.2234], ["Si", 0.3333, 0.6667, 0.2234], ["Si", 0.3333, 0.1667, 0.2234], ["Si", 0.5, 0.5, 0.2234], ["Si", 0.6667, 0.8333, 0.2234], ["Si", 0.5, 1.0, 0.2234], ["Si", 0.6667, 0.3333, 0.2234], ["Si", 0.8333, 0.6667, 0.2234], ["Si", 0.8333, 0.1667, 0.2234], ["C", 0.1667, 0.6667, 0.2374], ["C", 0.3333, 0.0, 0.2374], ["C", 0.1667, 0.1667, 0.2374], ["C", 0.3333, 0.5, 0.2374], ["C", 0.5, 0.8333, 0.2374], ["C", 0.5, 0.3333, 0.2374], ["C", 0.6667, 0.6667, 0.2374], ["C", 0.8333, 0.0, 0.2374], ["C", 0.6667, 0.1667, 0.2374], ["C", 0.8333, 0.5, 0.2374], ["C", 0.0, 0.8333, 0.2374], ["C", 0.0, 0.3333, 0.2374], ["H", 0.1667, 0.6667, 0.2611], ["H", 0.3333, 0.0, 0.2611], ["H", 0.1667, 0.1667, 0.2611], ["H", 0.3333, 0.5, 0.2611], ["H", 0.5, 0.8333, 0.2611], ["H", 0.5, 0.3333, 0.2611], ["H", 0.6667, 0.6667, 0.2611], ["H", 0.8333, 0.0, 0.2611], ["H", 0.6667, 0.1667, 0.2611], ["H", 0.8333, 0.5, 0.2611], ["H", 0.0, 0.8333, 0.2611], ["H", 0.0, 0.3333, 0.2611], ["O", 0.8342, 0.1733, 0.9629], ["Sc", 0.3451, 0.3299, 0.673], ["O", 0.8459, 0.6728, 0.9625], ["O", 0.043, 0.5072, 0.8159], ["O", 0.4939, 0.4282, 0.7961], ["O", 0.9662, 0.177, 0.8121], ["O", 0.3438, 0.6738, 0.9619], ["Sc", 0.928, 0.6307, 0.8049], ["Nd", 0.5722, 0.1423, 0.8613], ["O", 0.6722, 0.3529, 0.643], ["Sc", 0.2134, 0.8469, 0.8769], ["Sc", 0.6606, 0.9901, 0.7355], ["Sc", 0.9711, 0.1586, 0.8559], ["O", 0.0019, 0.8042, 0.77], ["O", 0.6476, 0.1999, 0.9093], ["O", 0.6991, 0.6539, 0.8727], ["O", 0.8569, 0.5058, 0.7082], ["O", 0.1623, 0.2024, 0.7685], ["O", 0.4001, 0.1381, 0.7659], ["O", 0.8424, 0.6677, 0.6459], ["O", 0.7705, 0.4469, 0.8331], ["Nd", 0.2222, 0.9479, 0.7407], ["O", 0.7646, 0.6794, 0.8096], ["Sc", 0.6073, 0.774, 0.8651], ["O", 0.3052, 0.1433, 0.9639], ["O", 0.1863, 0.3306, 0.8524], ["O", 0.3848, 0.6077, 0.7715], ["Sc", 0.1449, 0.9968, 0.9331], ["Sc", 0.2919, 0.6449, 0.7354], ["O", 0.8333, 0.2396, 0.8547], ["Nd", 0.9072, 0.0785, 0.6743], ["O", 0.0177, 0.827, 0.9047], ["Sc", 0.3431, 0.8212, 0.6738], ["O", 0.6642, 0.8245, 0.9623], ["O", 0.5858, 0.0979, 0.8104], ["O", 0.4889, 0.3274, 0.7005], ["O", 0.3918, 0.8983, 0.8536], ["Nd", 0.4863, 0.2573, 0.9316], ["Sc", 0.9705, 0.6388, 0.6731], ["Nd", 0.5811, 0.3512, 0.7459], ["Nd", 0.2641, 0.5043, 0.9219], ["O", 0.1634, 0.823, 0.646], ["O", 0.8115, 0.1718, 0.6446], ["O", 0.8356, 0.4738, 0.7673], ["O", 0.7668, 0.9259, 0.7112], ["O", 0.0946, 0.1307, 0.9066], ["O", 0.5153, 0.7357, 0.9072], ["O", 0.3297, 0.9853, 0.6948], ["Sc", 0.9352, 0.8436, 0.8638], ["O", 0.471, 0.8011, 0.7079], ["O", 0.4572, 0.2775, 0.8505], ["Nd", 0.9156, 0.0042, 0.779], ["O", 0.6762, 0.3371, 0.9645], ["O", 0.1635, 0.6654, 0.9011], ["O", 0.1086, 0.4443, 0.7511], ["Sc", 0.5875, 0.6521, 0.7818], ["Sc", 0.0016, 0.1828, 0.9387], ["Nd", 0.8167, 0.2752, 0.8022], ["Sc", 0.5114, 0.8499, 0.9432], ["O", 0.681, 0.842, 0.6471], ["O", 0.4979, 0.0059, 0.9633], ["O", 0.1686, 0.3281, 0.6451], ["O", 0.3106, 0.0554, 0.9004], ["Sc", 0.2687, 0.2256, 0.8768], ["O", 0.1574, 0.1494, 0.6981], ["O", 0.3968, 0.3915, 0.9054], ["Sc", 0.8775, 0.6638, 0.7368], ["O", 0.0028, 0.3068, 0.6995], ["O", 0.1536, 0.8367, 0.9617], ["O", 0.4858, 0.9827, 0.6449], ["O", 0.3256, 0.6568, 0.6458], ["O", 0.8382, 0.5087, 0.9116], ["Sc", 0.819, 0.3281, 0.9345], ["O", 0.009, 0.5054, 0.6449], ["O", 0.0176, 0.9953, 0.6435], ["O", 0.9956, 0.5026, 0.9626], ["Nd", 0.5945, 0.6919, 0.6864], ["O", 0.3065, 0.4684, 0.7026], ["Sc", 0.1521, 0.2976, 0.7283], ["Nd", 0.9613, 0.4844, 0.8686], ["O", 0.0011, 0.3398, 0.9116], ["O", 0.3045, 0.8101, 0.7602], ["Nd", 0.4473, 0.8533, 0.8029], ["O", 0.0144, 0.812, 0.7033], ["Nd", 0.1945, 0.4299, 0.801], ["Sc", 0.621, 0.5007, 0.8364], ["O", 0.5098, 0.6926, 0.8271], ["O", 0.6542, 0.8775, 0.7739], ["Nd", 0.321, 0.1895, 0.8063], ["O", 0.0019, 0.0139, 0.9628], ["O", 0.1714, 0.6486, 0.6965], ["O", 0.8551, 0.1598, 0.7554], ["O", 0.6705, 0.6169, 0.7413], ["Nd", 0.6742, 0.6402, 0.9276], ["Sc", 0.0109, 0.6626, 0.9346], ["Sc", 0.1616, 0.9864, 0.6722], ["O", 0.4892, 0.5005, 0.6468], ["Nd", 0.573, 0.1862, 0.6759], ["O", 0.1657, 0.3375, 0.9626], ["Sc", 0.8968, 0.3574, 0.7306], ["Sc", 0.1515, 0.4787, 0.6712], ["O", 0.6725, 0.1939, 0.7234], ["O", 0.0325, 0.7318, 0.8472], ["O", 0.109, 0.0355, 0.8477], ["O", 0.3317, 0.163, 0.6458], ["O", 0.5066, 0.4919, 0.9616], ["O", 0.81, 0.9435, 0.8627]]}, "definitions": "The barrier for holes is the channel's valence edge less the insulator's, and that for electrons is the insulator's conduction edge less the channel's. By our own rule, the glass's valence edge passes over one filled level for every 20 anions, which in oxides usually puts it 0.2 to 0.7 eV under the highest, and with nitrogen can put it further. Its conduction edge passes over up to as many empty levels that are spread over fewer than ten atoms.", "run_times": ["r²SCAN and HSE06 on the channel's crystal in our DFT code (8 atoms): 8 s on 16 vCPUs (Intel Xeon).", "melt, quench and vibrations of the glass with PET-MAD, 6 runs (100 atoms): 1,866 to 2,410 s each on 4 vCPUs (AMD EPYC).", "r²SCAN relaxation of the glass in our DFT code, 6 runs (100 atoms): 158 to 537 s each on 16 vCPUs (AMD EPYC).", "levels of the glass in our DFT code, once with HSE06 and twice with dielectric-dependent PBE0, 6 runs (100 atoms): 248 to 1,832 s each on 16 vCPUs (AMD EPYC, Intel Xeon).", "melt and quench of the insulator on the channel with PET-MAD, 10 runs (275 atoms): 833 to 2,153 s each on 16 vCPUs (AMD EPYC, Intel Xeon).", "r²SCAN relaxation of the stack in our DFT code, 10 runs (371 atoms): 246 to 1,046 s each on 16 vCPUs (AMD EPYC, Intel Xeon)."]}